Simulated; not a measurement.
{"formula": "LaGdO2Te", "space_group": "I4mm", "property": "altermagnetism and spin splitting", "method": {"name": "r²SCAN", "program": "dft", "known_error": "Its classing of a given order agreed with a second analysis for all 137 antiferromagnets in our tests, so it is as sure as the calculated order and structure."}, "notes": ["In the calculated order, spins are opposed in all of the Gd–Gd pairs at 4.05 Å and in none at 5.72 Å. The real crystal's pattern can be another.", "The values leave out spin–orbit coupling.", "The remaining notes are on the crystal's structure and ground state.", "The gap in r²SCAN is typically 20 to 30% too narrow, by our tests.", "With spin–orbit coupling a gap in r²SCAN is usually too narrow, so it needn't be nearer the real one than the gap without.", "r²SCAN can choose the wrong magnetic order, or give one to a crystal that really has none."], "values": {"is_altermagnet": false, "largest_spin_moment_within_a_sphere_μB": 6.86}, "structure": {"cell": {"a": 4.045, "c": 12.91}, "sites": [["La", "2a", 0, 0, 0], ["Gd", "2a", 0, 0, 0.3204], ["O", "4b", 0, 0.5, 0.4039], ["Te", "2a", 0, 0, 0.6625]], "relaxed_in": "r²SCAN", "starting_structure": "a calculated one from the Open Quantum Materials Database"}, "ground_state": {"method": "r²SCAN", "program": "dft", "energy_above_hull_meV_per_atom": 13, "magnetic_order": "antiferromagnetic"}, "notes_on_the_results": {"notes": ["It isn't an altermagnet, since a translation takes one spin's atoms to the other's, which makes the two spins' bands the same at every k-point. None of the orders that were searched is one."]}}